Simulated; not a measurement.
{"material": "amorphous SiO₂/largely crystalline HfO₂ with an oxide layer of 75% Be and 25% Mg", "family": "dipole layers between amorphous silica and largely crystalline hafnia", "design": {"dopant": "Be", "codopant": "Mg", "share": 25}, "added_cations_1e14_per_cm2": {"Be": 5.44, "Mg": 1.81}, "method": "Learned potentials made this structure. NEP89 quenched the two films, and PET-MAD relaxed them, and then, with every mass set to 25 u, melted the middle of the stack at 5000 K, held it at 3200 K for 4.5 ps, cooled it to 1400 K in 9 ps and then to 100 K, and relaxed it. r²SCAN at 500 eV (PAW, Γ point, dipole correction) then relaxed it for up to 12 steps, towards 0.12 eV/Å. Atoms tagged 0 stayed where the potentials put them, and those tagged 2 moved as one body. The undoped stacks' and crystalline oxides' values were calculated beforehand in the DFT code, with the same PAW files. A threshold shift is the vacuum step of a blank, which is the same stack with a layer of HfO₂, less this stack's.", "check_against_measurements": "This method missed its check: for six elements, differences between mean shifts were 0.32 V off, where 0.25 was allowed and predicting no change gives 0.44. That supports a large change's direction, and not its size. The other quantities are unchecked. No measured shift was compared for Be.", "limits": "There is no silicon channel, gate metal or fixed charge, and the layer was put at the interface by hand. The potentials have no explicit long-range electrostatics. PET-MAD's energies favour large dipoles more than r²SCAN's do, so it probably exaggerates differences between layers. The slab's free faces can set its gap. The melt's height is fixed by an assumed volume for each oxide, which the added thickness mostly repeats.", "note": "This is one small glass. Its step scatters from glass to glass by 0.6 to 1.2 V, depending on the layer, so only the mean of many is a prediction. A state's shares are as the DFT code divides it among the atoms, and another division would give other shares.", "zero_of_the_shifts": "The blank only adds HfO₂ to HfO₂, which should shift nothing, yet its vacuum step lies 0.26 ± 0.05 V from that of the stack with no layer, for an unknown cause. So the zero of these shifts is unsure by about that much, and those from the blank were mostly more negative than the measured ones.", "threshold_shift_of_all_cells_V": {"mean": 0.016, "standard_error": 0.08, "cells": 127, "mean_from_the_stack_with_no_layer": 0.277}, "r2SCAN": {"vacuum_step_hafnia_less_silica_eV": -2.534, "slab_gap_eV": 3.412, "highest_filled_state_shares": {"Si": 0.03, "O": 0.95, "Hf": 0.0, "Be": 0.01, "Mg": 0.01}, "lowest_empty_state_shares": {"Si": 0.0, "O": 0.39, "Hf": 0.61, "Be": 0.0, "Mg": 0.0}, "threshold_shift_V": 0.442, "largest_force_left_eV_per_angstrom": 0.112, "dopants": {"Be": {"effective_coordination_number": 3.35, "oxygen_bond_angstrom": 1.595, "share_of_its_oxygens_on_Si": 0.53, "share_of_its_oxygens_on_Hf": 0.47}, "Mg": {"effective_coordination_number": 4.16, "oxygen_bond_angstrom": 2.056, "share_of_its_oxygens_on_Si": 0.78, "share_of_its_oxygens_on_Hf": 0.44}}, "Si_O_Si_bridges": 42, "oxygens_on_one_Si": 12, "O_O_bonds": 0}, "structure_from_the_learned_potentials": {"cell_angstrom": [10.5, 10.5, 28.0], "elements": "Si O Si Si Si O O O O Si O O Si O O O O O Si O O Si O O Si Si O Si O Si O O O O Si O O Si O Si O O O Si Si O Si Si Si O Si O O O Si O O O O O O O O Si O O O O O Si O O O Hf Hf Hf Hf Hf Hf O Hf O Hf O O O O O Hf Hf O O O O Hf O O O Hf O O O O O Hf O O O O Hf Hf Hf Hf O O O O O O O O Hf O Hf O O O Hf O O O O Hf O O O O Hf O Hf O O Hf O O Be O Mg O O Mg Be O O Be O Be Be O Be", "tags": "1111011000111011111000110010011000100100011110010011110001100100001101111212212111112121222112222111121212112122121122111121122111221122222212221111111111111111", "positions_angstrom": [[0.641, 7.175, 14.32], [7.642, 0.78, 12.29], [4.723, 9.094, 14.178], [2.36, 7.386, 9.669], [8.864, 7.868, 6.485], [9.818, 2.348, 11.945], [2.015, 6.089, 10.637], [5.533, 2.681, 6.823], [7.373, 4.471, 6.183], [2.384, 2.802, 9.038], [2.565, 0.192, 12.498], [9.518, 4.39, 10.354], [4.314, 3.807, 13.628], [10.433, 10.126, 8.713], [4.605, 10.224, 10.754], [8.689, 1.335, 9.852], [7.678, 5.994, 9.626], [3.162, 1.627, 9.808], [8.265, 7.51, 9.56], [9.747, 3.645, 5.534], [7.304, 3.575, 8.627], [9.928, 2.061, 5.914], [2.538, 8.68, 10.619], [8.23, 8.74, 12.802], [4.35, 5.27, 8.942], [6.373, 3.944, 7.333], [9.619, 7.542, 10.532], [0.784, 9.171, 7.701], [3.167, 4.187, 8.823], [1.946, 5.578, 12.169], [0.964, 4.305, 12.206], [6.188, 0.344, 5.804], [8.029, 0.079, 7.649], [1.421, 7.861, 8.387], [0.108, 3.488, 11.099], [2.064, 2.247, 7.575], [4.922, 0.519, 8.156], [5.885, 3.416, 10.94], [10.311, 8.581, 6.564], [8.949, 4.845, 6.315], [3.718, 6.763, 9.022], [0.004, 8.66, 14.141], [3.636, 10.15, 14.778], [8.472, 4.643, 9.174], [4.607, 0.932, 9.688], [1.906, 10.106, 7.018], [2.13, 1.106, 6.442], [8.348, 1.842, 11.367], [5.07, 1.144, 6.656], [5.334, 5.141, 7.674], [3.416, 9.57, 11.66], [4.088, 8.552, 12.755], [5.242, 4.755, 10.24], [7.712, 8.872, 10.307], [7.746, 10.481, 6.043], [3.649, 1.097, 5.858], [9.071, 6.394, 5.81], [3.25, 5.083, 13.141], [5.152, 3.359, 12.363], [9.815, 1.931, 7.543], [0.899, 1.515, 5.443], [5.637, 2.078, 10.087], [9.45, 4.824, 7.872], [9.256, 0.728, 8.482], [8.181, 7.773, 7.97], [7.981, 8.925, 5.604], [0.018, 3.616, 15.694], [7.46, 3.247, 11.294], [8.751, 1.072, 5.326], [9.054, 8.9, 11.358], [6.097, 9.816, 13.941], [1.068, 2.968, 9.929], [8.278, 8.198, 15.448], [6.918, 9.113, 22.244], [5.199, 7.323, 17.147], [8.668, 6.529, 21.146], [5.166, 1.278, 21.143], [3.27, 4.716, 18.46], [5.166, 6.527, 21.147], [3.466, 6.089, 16.977], [6.809, 4.838, 18.544], [6.863, 6.037, 16.815], [8.589, 2.664, 16.629], [1.571, 9.69, 16.845], [1.665, 10.408, 22.614], [8.777, 3.872, 18.162], [10.421, 5.121, 20.666], [1.756, 6.22, 19.017], [10.418, 9.116, 22.245], [1.666, 6.528, 21.15], [10.414, 10.37, 20.661], [3.768, 8.514, 17.854], [1.34, 3.852, 18.159], [3.415, 10.365, 20.659], [10.417, 3.864, 22.247], [6.918, 2.39, 20.855], [1.665, 2.714, 22.671], [5.236, 6.188, 18.938], [8.432, 7.544, 17.188], [1.466, 8.964, 19.067], [10.393, 6.77, 17.315], [8.668, 7.965, 22.672], [1.85, 7.191, 15.412], [5.166, 10.406, 22.616], [7.188, 10.399, 18.504], [10.418, 7.646, 20.855], [10.288, 1.446, 17.017], [3.553, 2.514, 14.18], [8.665, 10.407, 22.62], [3.108, 10.251, 18.583], [8.668, 1.278, 21.145], [3.417, 9.114, 22.244], [0.054, 10.458, 18.492], [1.667, 7.968, 22.674], [1.669, 1.144, 19.036], [8.487, 6.227, 19.012], [6.919, 10.364, 20.66], [3.416, 7.64, 20.858], [5.175, 0.764, 18.887], [8.976, 9.229, 18.139], [6.595, 8.587, 17.794], [5.03, 2.198, 17.355], [10.416, 2.398, 20.852], [1.488, 2.478, 16.388], [8.153, 4.06, 15.152], [6.918, 7.64, 20.856], [8.664, 5.156, 22.617], [1.843, 7.672, 17.445], [8.74, 1.055, 19.085], [3.404, 3.385, 16.893], [5.167, 2.714, 22.669], [3.413, 5.113, 20.664], [10.39, 5.178, 18.582], [5.055, 3.585, 18.854], [6.914, 5.114, 20.661], [3.416, 2.391, 20.856], [5.165, 5.155, 22.619], [3.416, 3.862, 22.247], [8.668, 2.715, 22.673], [1.664, 1.28, 21.142], [3.398, 0.924, 16.939], [5.167, 7.965, 22.67], [6.917, 3.862, 22.245], [1.667, 5.157, 22.626], [5.198, 4.664, 14.728], [2.494, 10.486, 15.81], [6.508, 3.57, 16.835], [0.704, 10.334, 13.137], [1.458, 6.878, 12.952], [10.023, 6.048, 14.528], [3.562, 6.216, 14.859], [2.991, 1.017, 13.911], [10.17, 9.975, 11.59], [7.039, 1.179, 16.953], [9.604, 4.66, 14.93], [4.788, 7.76, 15.171], [8.932, 8.478, 14.146], [7.199, 9.996, 12.947], [1.617, 1.041, 14.887], [6.636, 4.547, 15.543]]}, "structure_after_r2SCAN": {"cell_angstrom": [10.5, 10.5, 28.0], "elements": "Si O Si Si Si O O O O Si O O Si O O O O O Si O O Si O O Si Si O Si O Si O O O O Si O O Si O Si O O O Si Si O Si Si Si O Si O O O Si O O O O O O O O Si O O O O O Si O O O Hf Hf Hf Hf Hf Hf O Hf O Hf O O O O O Hf Hf O O O O Hf O O O Hf O O O O O Hf O O O O Hf Hf Hf Hf O O O O O O O O Hf O Hf O O O Hf O O O O Hf O O O O Hf O Hf O O Hf O O Be O Mg O O Mg Be O O Be O Be Be O Be", "tags": "1111011000111011111000110010011000100100011110010011110001100100001101111212212111112121222112222111121212112122121122111121122111221122222212221111111111111111", "positions_angstrom": [[0.369, 7.19, 14.19], [7.506, 0.817, 12.308], [4.497, 9.165, 14.175], [2.347, 7.38, 9.642], [8.864, 7.868, 6.485], [9.766, 2.303, 11.934], [1.918, 6.094, 10.576], [5.533, 2.681, 6.823], [7.373, 4.471, 6.183], [2.384, 2.802, 9.038], [2.404, 0.226, 12.423], [9.462, 4.359, 10.345], [4.128, 3.84, 13.565], [10.433, 10.126, 8.713], [4.542, 10.235, 10.765], [8.637, 1.337, 9.838], [7.626, 5.979, 9.602], [3.153, 1.632, 9.814], [8.176, 7.503, 9.55], [9.747, 3.645, 5.534], [7.304, 3.575, 8.627], [9.928, 2.061, 5.914], [2.478, 8.681, 10.586], [7.96, 8.767, 12.765], [4.35, 5.27, 8.942], [6.373, 3.944, 7.333], [9.472, 7.56, 10.592], [0.784, 9.171, 7.701], [3.167, 4.187, 8.823], [1.789, 5.596, 12.098], [0.835, 4.315, 12.192], [6.188, 0.344, 5.804], [8.029, 0.079, 7.649], [1.421, 7.861, 8.387], [0.044, 3.448, 11.077], [2.064, 2.247, 7.575], [4.922, 0.519, 8.156], [5.847, 3.426, 10.967], [10.311, 8.581, 6.564], [8.949, 4.845, 6.315], [3.718, 6.763, 9.022], [-0.246, 8.681, 14.025], [3.378, 10.202, 14.751], [8.452, 4.648, 9.151], [4.597, 0.936, 9.684], [1.906, 10.106, 7.018], [2.13, 1.106, 6.442], [8.278, 1.821, 11.357], [5.07, 1.144, 6.656], [5.334, 5.141, 7.674], [3.302, 9.611, 11.622], [3.919, 8.598, 12.749], [5.226, 4.76, 10.248], [7.546, 8.853, 10.252], [7.746, 10.481, 6.043], [3.649, 1.097, 5.858], [9.071, 6.394, 5.81], [3.092, 5.113, 13.047], [5.079, 3.396, 12.378], [9.815, 1.931, 7.543], [0.899, 1.515, 5.443], [5.616, 2.081, 10.113], [9.45, 4.824, 7.872], [9.256, 0.728, 8.482], [8.181, 7.773, 7.97], [7.981, 8.925, 5.604], [-0.354, 3.627, 15.549], [7.416, 3.25, 11.329], [8.751, 1.072, 5.326], [8.83, 8.919, 11.347], [5.872, 9.907, 13.96], [1.066, 2.972, 9.943], [8.031, 8.237, 15.389], [6.485, 9.113, 22.162], [4.791, 7.354, 17.134], [8.235, 6.529, 21.063], [4.732, 1.277, 21.06], [2.851, 4.736, 18.359], [4.733, 6.526, 21.064], [3.089, 6.107, 16.9], [6.412, 4.846, 18.464], [6.465, 6.07, 16.751], [8.18, 2.708, 16.489], [1.224, 9.724, 16.738], [1.232, 10.408, 22.531], [8.386, 3.894, 18.049], [9.988, 5.12, 20.584], [1.342, 6.236, 18.932], [9.984, 9.115, 22.163], [1.233, 6.527, 21.067], [9.98, 10.369, 20.578], [3.351, 8.521, 17.843], [0.913, 3.88, 18.046], [2.982, 10.364, 20.576], [9.984, 3.863, 22.164], [6.485, 2.39, 20.772], [1.231, 2.714, 22.588], [4.834, 6.195, 18.882], [8.033, 7.576, 17.122], [1.008, 8.995, 18.951], [9.985, 6.787, 17.232], [8.235, 7.964, 22.59], [1.521, 7.2, 15.342], [4.733, 10.405, 22.533], [6.765, 10.44, 18.412], [9.985, 7.646, 20.772], [9.871, 1.471, 16.904], [3.372, 2.531, 14.088], [8.232, 10.406, 22.537], [2.681, 10.283, 18.487], [8.235, 1.278, 21.062], [2.984, 9.113, 22.161], [-0.386, 10.495, 18.4], [1.233, 7.967, 22.591], [1.233, 1.168, 18.957], [8.075, 6.234, 18.94], [6.486, 10.363, 20.577], [2.983, 7.639, 20.775], [4.751, 0.8, 18.795], [8.55, 9.263, 18.077], [6.19, 8.629, 17.714], [4.623, 2.238, 17.24], [9.983, 2.397, 20.77], [1.071, 2.492, 16.295], [7.796, 4.186, 15.097], [6.484, 7.64, 20.773], [8.23, 5.155, 22.534], [1.436, 7.698, 17.351], [8.317, 1.086, 19.006], [2.984, 3.425, 16.787], [4.734, 2.713, 22.587], [2.98, 5.112, 20.581], [9.976, 5.2, 18.495], [4.639, 3.601, 18.75], [6.481, 5.114, 20.579], [2.983, 2.39, 20.773], [4.732, 5.155, 22.537], [2.982, 3.862, 22.164], [8.235, 2.714, 22.59], [1.231, 1.279, 21.059], [2.983, 0.974, 16.866], [4.734, 7.964, 22.587], [6.484, 3.861, 22.162], [1.233, 5.156, 22.543], [4.902, 4.746, 14.706], [2.168, 10.536, 15.719], [6.136, 3.599, 16.759], [0.496, 10.429, 13.055], [1.284, 6.891, 12.884], [9.739, 6.072, 14.358], [3.282, 6.268, 14.768], [2.77, 1.063, 13.834], [9.922, 10.021, 11.558], [6.631, 1.21, 16.867], [9.258, 4.715, 14.807], [4.495, 7.823, 15.16], [8.689, 8.486, 14.082], [6.98, 10.049, 12.944], [1.33, 1.084, 14.757], [6.3, 4.661, 15.519]]}, "run_times": ["melt and quench of 2 cells with the learned potential PET-MAD, 64 runs (160 atoms): 1,995 to 9,053 s each on 4 vCPUs (AMD EPYC, Intel Xeon).", "r²SCAN relaxation, 128 runs (160 atoms): 138 to 1,126 s each on 16 vCPUs (AMD EPYC, Intel Xeon).", "HSE06 single point, 4 runs (160 atoms): 583 to 738 s each on 16 vCPUs (Intel Xeon)."]}